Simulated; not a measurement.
{"title": "Dissociative adsorption, on bare Cu(111): W(CO)₆ dissociates at its bond to CO", "sort": "dissociative adsorption", "process": "Steps of this sort occur in chemical vapour and atomic layer deposition. These molecules and this surface are one of many combinations that were calculated for comparison, and need not be a working process.", "equation": "W(CO)₆ → W(CO)₅* + CO*", "notation": "A star marks what is bound to the surface. CO is carbonyl.", "surface": "bare Cu(111)", "molecules": ["W(CO)₆, hexacarbonyltungsten"], "series": [{"series": "on several surfaces: W(CO)₆ dissociates at its bond to CO", "what_changes": "the surface", "here": "bare Cu(111)"}, {"series": "on bare Cu(111): M(CO)₆ dissociates at its bond to CO", "what_changes": "the central atom M", "here": "W"}, {"series": "on bare Cu(111): WL₆ dissociates at its bond to L", "what_changes": "the ligand L", "here": "CO"}, {"series": "on bare Cu(111): W(CO)₆ loses one CO after another, the first as it arrives from the gas", "what_changes": "the number of ligands already lost", "here": 0}], "method": {"slab": "The slab was cut from the bulk crystal, with 4 atomic layers. The lowest 2 are held at the bulk's places. The cell has r²SCAN+rVV10's own lattice constants. For this record DFT relaxed all but the 32 held atoms of the slab's 64 (Cu₆₄), in a periodic cell of 10.07 by 10.07 Å at 120° (0.88 nm²) that is 25 Å high.", "dft": "Plane-wave PAW DFT in our DFT code, with a cutoff of 540 eV (around which the plane waves fade out), a 4×4 mesh of k-points shifted from Γ by 0.5 and 0.5 of a step, Gaussian smearing of 0.2 eV and a dipole correction. Each gas is one molecule in a box, at the same cutoff. Structures were converged on r²SCAN+rVV10's own forces, to 0.03 eV/Å unless a doubt says otherwise, by our optimiser, in which a learned potential only chooses the next point. Each energy is then a single point with a search for lower electronic states, magnetic ones included. The values in rev-vdW-DF2 and RPBE are such single points on r²SCAN+rVV10's structures, and not those methods' own minima or saddles. RPBE has no dispersion term, so can put a state that dispersion binds, as it does a large adsorbed molecule, far too high.", "search": "Paths were searched with the potential PET-MAD (PET-MAD-S 1.6, learned from r²SCAN without spin), with D3(BJ) added. From 6 choices of reacting atoms it relaxed 200 poses with the bonds half made, tried to climb from 21 of them to saddles, and drove the bonds from 20 other starts, and found 39 paths, repeats included. The choices were of these sorts: over one Cu atom; with the molecule's W brought to a Cu atom bonded to nine Cu, and its C to a Cu atom bonded to nine Cu; with only the ligand brought to a Cu atom bonded to nine Cu. A second learned potential made 136 further searches for saddles and relaxed 200 poses of the adsorbed gas. The path that is given began as the second potential's proposal. 2 of the lowest paths were then tried in DFT. The record gives one that runs downhill from the gas if there is one, and otherwise the lowest, preferring those without side reactions. Each saddle has a negative curvature in DFT, and was followed down on both sides. A lower path, or another reaction altogether, may exist. Any barrier between the gas and the path's start wasn't searched for in DFT.", "zero_point_terms": "They are harmonic, from the vibrations of 14 atoms at and around the reacting bonds, with all the others held. Each is for r²SCAN+rVV10's own states, and needn't suit a method whose value is between others.", "warnings": "The optimiser's points go through the program's interface for dynamics, which can warn of a trajectory's energy whenever the search jumps to an unrelated structure. A real change of electronic state at a given structure shows against its single point, and is then listed as a doubt."}, "known_errors": ["This sort of step missed our check against measurements. Against 10 barriers from the gas to the dissociation of H₂, CH₄ and NH₃ on elemental metals, derived from experiments, r²SCAN+rVV10 was off by 0.34 eV on average (55% of their mean size), and too low in 9. Of 24 differences over 0.3 eV between those cases, r²SCAN+rVV10 had the right sign in 24, and was off by 0.26 eV (35%) on average. Most of the references are for a rigid face, where ours relaxes. That of H₂ on Ru is on the way in from the gas, where ours is a later saddle. No precursor was checked.", "In 97 random steps of this kind, searched with one potential, a second search with twice the tries found a path more than 0.1 eV lower, or one with no barrier, in 16, where barriers averaged 0.9 eV. Three slower ones hadn't ended, and neither search can find a mechanism that wasn't among its routes.", "On our structures, mostly of non-metals, VASP's single points repeated 133 of r²SCAN+rVV10's barriers to 0.008 eV on average (1% of their mean size), and 159 reaction energies to 0.012 eV (1%). A finer k-mesh moved such values by under 0.01 eV on average (under 1%), and by 0.17 eV at most.", "Energies are electronic ones, extrapolated to no smearing, with no zero-point, thermal or entropy terms and no spin–orbit coupling. They hold for this slab and coverage, and the slab's size wasn't varied for this case."], "doubts": ["Some of these results are doubtful; see the notes after them."], "reacting_bonds": {"site_and_mechanism": "with only the ligand brought to a Cu atom bonded to nine Cu", "bonds_to_break": ["W65–C66"], "pairs_that_the_search_drew_together": ["C66–Cu60"]}, "outcome": "One saddle was found on the path.", "values": [{"quantity": "barrier", "definition": "The energy of the saddle less that of the path's start. That minimum lies above the reactants apart in rev-vdW-DF2, so there the rise from the gas is larger.", "eV": {"r²SCAN+rVV10": 0.01, "rev-vdW-DF2": 0.03, "RPBE": 0.07}, "agreement": "The slab's 2 methods with dispersion span 0.02 eV.", "zero_point_term_to_add_eV": {"r²SCAN+rVV10": -0.02}}, {"quantity": "saddle's energy from the gas", "definition": "The energy of the saddle less that of the reactants apart. It's negative where the saddle lies below the gas's level.", "eV": {"r²SCAN+rVV10": -0.51, "rev-vdW-DF2": 0.12, "RPBE": 2.01}, "agreement": "The slab's 2 methods with dispersion disagree on the sign, and span 0.63 eV, or 124% of r²SCAN+rVV10's value. RPBE, without dispersion, has the opposite sign to r²SCAN+rVV10.", "zero_point_term_to_add_eV": {"r²SCAN+rVV10": -0.06}}, {"quantity": "reverse barrier", "definition": "The energy of the saddle less that of the path's end.", "eV": {"r²SCAN+rVV10": 1.31, "rev-vdW-DF2": 1.28, "RPBE": 1.27}, "agreement": "The slab's 2 methods with dispersion span 0.03 eV, or 2% of r²SCAN+rVV10's value.", "zero_point_term_to_add_eV": {"r²SCAN+rVV10": -0.01}}, {"quantity": "largest rise", "definition": "Each method's own largest rise from one state to a later one, between the reactants and the products, among the states that it calculated. In r²SCAN+rVV10 it's from the path's start to the saddle.", "eV": {"r²SCAN+rVV10": 0.01, "rev-vdW-DF2": 0.12, "RPBE": 2.01}, "agreement": "The slab's 2 methods with dispersion span 0.11 eV.", "zero_point_term_to_add_eV": {"r²SCAN+rVV10": -0.02}}, {"quantity": "adsorption energy", "definition": "The energy of the path's start less that of the reactants apart. It's negative where the gas binds, before it reacts. Only places near the reacting sites were searched.", "eV": {"r²SCAN+rVV10": -0.52, "rev-vdW-DF2": 0.09, "RPBE": 1.94}, "agreement": "The slab's 2 methods with dispersion disagree on the sign, and span 0.61 eV, or 117% of r²SCAN+rVV10's value. RPBE, without dispersion, has the opposite sign to r²SCAN+rVV10.", "zero_point_term_to_add_eV": {"r²SCAN+rVV10": -0.05}}, {"quantity": "reaction energy", "definition": "The energy of the path's end less that of the reactants apart. It's negative where the step releases energy. The product is the minimum in which this path ends, and may not be the lowest.", "eV": {"r²SCAN+rVV10": -1.82, "rev-vdW-DF2": -1.16, "RPBE": 0.74}, "agreement": "The slab's 2 methods with dispersion agree on the sign, and span 0.66 eV, or 36% of r²SCAN+rVV10's value. RPBE, without dispersion, has the opposite sign to r²SCAN+rVV10.", "zero_point_term_to_add_eV": {"r²SCAN+rVV10": -0.05}}], "rate_constants": {"about": "log₁₀ of rates in s⁻¹ over one saddle at one site, by harmonic transition-state theory. Each takes its method's energies, and r²SCAN+rVV10's quantum vibrations of the atoms that the zero-point terms cover, with those under 50 cm⁻¹ raised to that. The spread is that of the methods with dispersion. It isn't the whole error, since tunnelling, other paths, anharmonic motion and the other atoms' entropy are left out. None is given where a barrier is too low for the theory, or from a molecule that the method binds by under 3kT. They haven't been checked against measurements, and aren't rates of growth or etching.", "tables": [{"of": "From the gas over the saddle. It's for a free site and an ideal gas at 1 Torr, and holds while adsorbed molecules mostly desorb again. None is given where they would mostly fill the site.", "rates": [{"celsius": 100, "log10_per_second": {"r²SCAN+rVV10": null, "rev-vdW-DF2": -1.6, "RPBE": -27.2}}, {"celsius": 200, "log10_per_second": {"r²SCAN+rVV10": null, "rev-vdW-DF2": -1.3, "RPBE": -21.5}}, {"celsius": 300, "log10_per_second": {"r²SCAN+rVV10": null, "rev-vdW-DF2": -1.0, "RPBE": -17.7}}, {"celsius": 400, "log10_per_second": {"r²SCAN+rVV10": 3.9, "rev-vdW-DF2": -0.8, "RPBE": -15.0}, "spread_in_decades": 4.7}]}, {"of": "Backwards from the path's end over the saddle.", "rates": [{"celsius": 100, "log10_per_second": {"r²SCAN+rVV10": -5.1, "rev-vdW-DF2": -4.7, "RPBE": -4.6}, "spread_in_decades": 0.4}, {"celsius": 200, "log10_per_second": {"r²SCAN+rVV10": -1.4, "rev-vdW-DF2": -1.1, "RPBE": -1.0}, "spread_in_decades": 0.3}, {"celsius": 300, "log10_per_second": {"r²SCAN+rVV10": 1.0, "rev-vdW-DF2": 1.2, "RPBE": 1.3}, "spread_in_decades": 0.2}, {"celsius": 400, "log10_per_second": {"r²SCAN+rVV10": 2.7, "rev-vdW-DF2": 2.9, "RPBE": 3.0}, "spread_in_decades": 0.2}]}]}, "notes": ["Where two minima follow each other on the path, the saddle between them wasn't located. They can differ in conformation or in bonding.", "A separate search over sites and conformers found no product of this equation alone that lies more than 0.05 eV below this path's.", "In the potential, 2 of the 39 paths that were found reached the product with no saddle."], "states": {"about": "All of these are r²SCAN+rVV10's, unless a key names another method. An atom's number is its place in the cell, and a bonded neighbour is any atom within about 1.3 times the sum of the covalent radii, which at a saddle can be a mere contact. Energies count from the surface before the step, with any arriving gas far away. An imaginary wavenumber is from DFT's curvature along a direction that the optimiser's model gave, so its size is a lower limit. Stiff vibrations are the harmonic ones above 1300 cm⁻¹, of the atoms around the reacting bonds alone. Where a molecule has no bound empty level, its LUMO is a state of its box. A d band's centre is taken from 10 eV below the Fermi level to 5 eV above. The dipole is the whole cell's, and is positive where its positive end is on top.", "in_order": [{"state": "the surface before the step", "is": "a minimum", "bonded_neighbours_Å": {"Cu60": "9 Cu at 2.50 to 2.52"}, "bader_charges_e": {"Cu60": -0.03}, "work_function_eV": 4.93, "d_band_centres_from_the_fermi_level_eV": {"Cu60": -2.64}, "dipole_e_Å": 0.0}, {"state": "the arriving gas", "is": "a molecule of WC₆O₆", "lengths_Å": {"W65–C66": 2.05}, "stiff_vibrations_per_cm": [2039, 2039, 2040, 2065, 2066, 2168], "bonded_neighbours_Å": {"W65": "C76 2.05, C68 2.05, C72 2.05, C70 2.05, C74 2.05, C66 2.05", "C66": "O67 1.14, W65 2.05"}, "bader_charges_e": {"W65": 1.63, "C66": 0.9}, "homo_lumo_gap_eV": {"r²SCAN+rVV10": 3.86}}, {"state": "the path's start", "is": "a minimum", "energy_eV": -0.52, "lengths_Å": {"W65–C66": 2.22, "C66–Cu60": 1.97}, "stiff_vibrations_per_cm": [1730, 1735, 1989, 2034, 2045, 2111], "bonded_neighbours_Å": {"Cu60": "C66 1.97, 9 Cu at 2.53 to 2.58, W65 2.89", "W65": "C76 2.00, C72 2.00, C74 2.05, C68 2.06, C70 2.21, C66 2.22, Cu60 2.89, Cu57 2.89", "C66": "O67 1.18, Cu60 1.97, W65 2.22"}, "bader_charges_e": {"Cu60": 0.03, "W65": 1.59, "C66": 0.69, "sum over the atoms from the gas": -0.47}, "work_function_eV": 4.77, "dipole_e_Å": 0.09, "other_bonds_since_the_reactants": "Cu57–W65, Cu57–C70 and Cu60–W65 formed"}, {"state": "the saddle", "is": "a saddle", "energy_eV": -0.51, "lengths_Å": {"W65–C66": 2.34, "C66–Cu60": 1.92}, "imaginary_wavenumber_per_cm": 45, "stiff_vibrations_per_cm": [1750, 1761, 1933, 2034, 2043, 2108], "bonded_neighbours_Å": {"Cu60": "C66 1.92, 9 Cu at 2.52 to 2.57, W65 2.87", "W65": "C76 1.99, C72 2.01, C74 2.05, C68 2.08, C70 2.17, C66 2.34, Cu57 2.84, Cu60 2.87, Cu56 3.00", "C66": "O67 1.18, Cu60 1.92, W65 2.34"}, "bader_charges_e": {"Cu60": 0.05, "W65": 1.55, "C66": 0.69, "sum over the atoms from the gas": -0.53}, "work_function_eV": 4.87, "dipole_e_Å": 0.04, "other_bonds_since_the_reactants": "Cu56–W65, Cu56–C68, Cu57–W65 and Cu57–C70 formed"}, {"state": "intermediate 1", "is": "a minimum", "energy_eV": -1.71, "lengths_Å": {"W65–C66": 4.46, "C66–Cu60": 3.29}, "stiff_vibrations_per_cm": [1866, 1932, 1941, 2007, 2025, 2088], "bonded_neighbours_Å": {"Cu60": "9 Cu at 2.51 to 2.54, W65 2.75", "W65": "C76 1.99, C68 2.04, C70 2.04, C72 2.06, C74 2.06, Cu60 2.75, Cu57 2.76, Cu56 2.76", "C66": "O67 1.16, Cu63 1.99, Cu64 2.05, Cu59 2.05"}, "bader_charges_e": {"Cu60": -0.07, "W65": 1.47, "C66": 0.75, "sum over the atoms from the gas": -0.57}, "work_function_eV": 5.28, "dipole_e_Å": -0.17, "other_bonds_since_the_reactants": "Cu56–W65, Cu57–W65, Cu59–C66, Cu60–W65, Cu63–C66 and Cu64–C66 formed"}, {"state": "the path's end", "is": "a minimum", "energy_eV": -1.82, "lengths_Å": {"W65–C66": 4.83, "C66–Cu60": 2.04}, "stiff_vibrations_per_cm": [1862, 1946, 1953, 1978, 2013, 2088], "bonded_neighbours_Å": {"Cu60": "C66 2.04, 9 Cu at 2.50 to 2.56", "W65": "C76 1.99, C74 2.05, C68 2.05, C70 2.06, C72 2.06, Cu57 2.67, Cu53 2.68, Cu56 3.01, Cu58 3.03", "C66": "O67 1.16, Cu64 2.02, Cu59 2.02, Cu60 2.04"}, "bader_charges_e": {"Cu60": 0.11, "W65": 1.48, "C66": 0.74, "sum over the atoms from the gas": -0.58}, "work_function_eV": 5.26, "dipole_e_Å": -0.15, "other_bonds_since_the_reactants": "Cu53–W65, Cu56–W65, Cu57–W65, Cu58–W65, Cu59–C66 and Cu64–C66 formed"}]}, "structures": {"about": "Positions in Å of the reacting groups and the atoms that hold them, with the vacuum along +z. The slab is periodic in its plane, so two bonded atoms may be printed a cell apart. The minima and saddles are r²SCAN+rVV10's.", "the path's start": "Cu53 2.47 5.81 12.10; Cu56 3.75 3.63 12.17; Cu57 5.02 5.82 12.26; Cu58 3.76 8.02 12.13; Cu59 7.56 1.44 12.13; Cu60 6.28 3.63 12.26; Cu64 8.83 3.66 12.10; W65 5.45 4.61 14.85; C66 6.62 2.90 14.06; O67 7.25 1.97 14.42; C68 3.66 3.57 14.86; O69 2.70 3.01 15.13; C70 4.55 6.47 14.06; O71 4.05 7.48 14.42; C72 5.97 3.45 16.39; O73 6.26 2.81 17.29; C74 7.21 5.63 15.10; O75 8.17 6.19 15.38; C76 4.71 5.64 16.39; O77 4.30 6.21 17.29", "the saddle": "Cu53 2.47 5.82 12.09; Cu56 3.74 3.63 12.25; Cu57 5.03 5.83 12.26; Cu58 3.76 8.03 12.13; Cu59 7.55 1.45 12.12; Cu60 6.30 3.63 12.24; Cu64 8.83 3.66 12.09; W65 5.18 4.48 14.75; C66 6.71 2.89 13.96; O67 7.44 2.14 14.50; C68 3.34 3.54 14.56; O69 2.34 3.05 14.87; C70 4.52 6.44 14.09; O71 4.12 7.49 14.44; C72 5.46 3.09 16.16; O73 5.59 2.32 17.01; C74 6.94 5.38 15.29; O75 7.89 5.88 15.67; C76 4.33 5.37 16.30; O77 3.85 5.88 17.20", "the path's end": "Cu53 2.44 5.82 12.14; Cu56 3.76 3.71 12.28; Cu57 5.10 5.83 12.12; Cu58 3.77 7.93 12.29; Cu59 7.55 1.43 12.20; Cu60 6.30 3.63 12.16; Cu64 8.81 3.63 12.20; W65 3.79 5.80 14.45; C66 7.55 2.90 13.59; O67 7.49 2.93 14.76; C68 1.76 5.79 14.67; O69 0.65 5.79 14.98; C70 3.78 7.84 14.74; O71 3.80 8.91 15.18; C72 3.85 3.76 14.70; O73 3.90 2.68 15.10; C74 5.82 5.89 14.66; O75 6.93 5.98 14.97; C76 3.79 5.77 16.44; O77 3.78 5.75 17.59"}, "notes_on_the_results": {"doubts": ["One of the potential's lowest adsorbed complexes reacted as DFT relaxed it, by this step or another, so there may be a way with no barrier, or a deeper well before the saddle."]}, "run_times": ["search for the step's paths with the learned potential PET-MAD and D3(BJ) (77 atoms): 3,025 s on 16 vCPUs (AMD EPYC).", "first guesses at the step's saddles with the learned potential PET-MAD and D3(BJ) (77 atoms): 238 s on 16 vCPUs (AMD EPYC).", "searches for saddles and their ends with a learned potential, and not DFT, 3 runs (77 atoms): 22 to 401 s each on one shared H100.", "turning groups about their bonds, with no energies: 3 s on 4 vCPUs (AMD EPYC).", "relaxations with a learned potential, and not DFT, 2 runs (77 atoms): 30 to 41 s each on one shared H100.", "checks of the proposed structures with the learned potential PET-MAD and D3(BJ), 2 runs (77 atoms): 14 to 159 s each on 8 vCPUs (AMD EPYC, Intel Xeon).", "r²SCAN+rVV10 relaxation in our DFT code, with the learned potential PET-MAD choosing the steps, 8 runs (64 to 77 atoms): 107 to 3,333 s each on 16 vCPUs (AMD EPYC, Intel Xeon).", "r²SCAN+rVV10 single point in our DFT code, with a search for lower electronic states, 12 runs (64 to 77 atoms): 825 to 2,463 s each on 16 vCPUs (AMD EPYC, Intel Xeon, Intel Xeon Platinum 8488C).", "r²SCAN+rVV10 relaxation of a molecule in our DFT code, with the learned potential PET-MAD choosing the steps, 2 runs (13 atoms): 105 to 215 s each on 8 vCPUs (AMD EPYC).", "r²SCAN+rVV10 single point of a molecule in our DFT code, with a search for lower electronic states (13 atoms): 50 s on 8 vCPUs (AMD EPYC).", "r²SCAN+rVV10 search for saddles and their ends in our DFT code, with the learned potential PET-MAD choosing the steps (77 atoms): 16,375 s on 16 vCPUs (AMD EPYC).", "search for the lowest product with the learned potential PET-MAD and D3(BJ) (77 atoms): 377 s on 16 vCPUs (AMD EPYC).", "rev-vdW-DF2 single point of a molecule in our DFT code, with a search for lower electronic states (13 atoms): 41 s on 8 vCPUs (AMD EPYC).", "RPBE single point of a molecule in our DFT code, with a search for lower electronic states (13 atoms): 24 s on 8 vCPUs (AMD EPYC).", "rev-vdW-DF2 single point in our DFT code, with a search for lower electronic states (64 atoms): 378 s on 16 vCPUs (AMD EPYC).", "RPBE single point in our DFT code, with a search for lower electronic states (64 atoms): 287 s on 16 vCPUs (AMD EPYC).", "a run of our DFT code that needed more memory (77 atoms): 1,424 s on 16 vCPUs (AMD EPYC).", "rev-vdW-DF2 single points on 4 structures in our DFT code, with a search for lower electronic states (77 atoms): 1,760 s on 32 vCPUs (Intel Xeon).", "RPBE single points on 4 structures in our DFT code, with a search for lower electronic states (77 atoms): 4,068 s on 16 vCPUs (Intel Xeon).", "r²SCAN+rVV10 force constants by finite differences in our DFT code, 5 runs (64 to 77 atoms): 255 to 8,486 s each on 16 vCPUs (AMD EPYC, Intel Xeon).", "r²SCAN+rVV10 force constants by finite differences in our DFT code (13 atoms): 570 s on 8 vCPUs (AMD EPYC)."]}